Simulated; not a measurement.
{"formula": "Ti2SiN", "space_group": "P6_3/mmc", "property": "orbital make-up of the electronic states", "method": {"name": "r²SCAN, with Löwdin's projections of the states", "program": "our DFT code", "known_error": "In our tests on 61 crystals, our DFT code and VASP agreed within 0.05 eV on a centre and 1 point on a share nine times in ten, but another choice of orbitals often changes a share by 10 to 60% of itself, and typically moves a centre by 0.1 eV, or by 0.3 for an early metal's d and 0.7 for a metal's p."}, "notes": ["Our DFT code projects the states on free atoms' orbitals, made orthogonal by Löwdin's method, and our own script averages over energy, so counts and shares are approximate.", "A shell's centre is the mean energy of the middle 80% of its filled states, over all its element's atoms, and its marks are the means around their 10% and 90% points. Its count includes its share of the bonds, so a formally empty shell has one too.", "What a shell has below the lowest energy that is counted, as in the 2s bands of N, O and F, is left out, so its count can be short.", "Energies are from the Fermi level, and states are counted down to −12 eV. A shell may have gaps between its marks, so its centre is a mean and needn't be a level. Weight in a distant band can pull a mark far out, and the centre too.", "Densities of states are of both spins, and are converged to about 5%, except beside narrow peaks and in dips. Those at the Fermi level are averaged over about 0.1 eV, so beside a steep edge they take in its tail.", "The rest of the states lies in shells that aren't named, such as most elements' outer s, or in no orbital, as between the atoms. Most metals' empty p shells aren't projected on, so their neighbours' counts and shares take in part of that weight."], "structure": {"cell": {"a": 2.971, "c": 12.799}, "sites": [["Ti", "4f", "1/3", "2/3", 0.5927], ["Si", "2c", "1/3", "2/3", 0.25], ["N", "2a", 0, 0, 0]], "relaxed_in": "r²SCAN", "starting_structure": "a calculated one, made by putting other elements into a structure from the Materials Project or the Crystallography Open Database and relaxing it with the learned potential PET-OMat"}, "values": {"filled_shells": {"Ti 3d": {"electrons_per_atom": 2.8, "centre_eV": -3.0, "lower_mark_eV": -6.5, "upper_mark_eV": -0.5}, "Si 3p": {"electrons_per_atom": 2.9, "centre_eV": -3.87, "lower_mark_eV": -8.2, "upper_mark_eV": -1.8}, "N 2p": {"electrons_per_atom": 4.1, "centre_eV": -5.72, "lower_mark_eV": -6.9, "upper_mark_eV": -4.5}}, "states_at_the_fermi_level_per_eV_per_atom": 0.32, "mean_states_per_eV_per_atom_in_ranges_from_the_fermi_level": {"−1.5 to 0 eV": 0.35, "−0.3 to 0 eV": 0.33, "0 to 0.3 eV": 0.4, "0 to 1.5 eV": 0.74}, "shares_at_the_fermi_level_percent": {"Ti 3d": 82, "Si 3p": 10, "N 2p": 4, "the rest": 5}, "states_at_the_fermi_level_per_eV_per_atom_of_its_element": {"Ti 3d": 0.53, "Si 3p": 0.12, "N 2p": 0.049}}, "ground_state": {"method": "r²SCAN", "program": "our DFT code", "energy_above_hull_meV_per_atom": 59, "magnetic_order": "none"}, "notes_on_the_results": {"notes": ["Within 1.5 eV of the Fermi level the density of states, per eV and atom and averaged over about 0.1 eV, is highest (1.05) at +1.10 eV. Within 1.5 eV of the Fermi level it is lowest (0.27) at the lower end of that range."]}, "run_times": {"this_property": ["Our DFT code, r²SCAN single point with density of states (8 atoms, 588 k-points, 3,750-point k-mesh for the density of states): 22 s on 4 vCPUs (AMD EPYC)."]}}